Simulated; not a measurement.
{"formula": "Rb3PdF5", "space_group": "P4/mbm", "property": "band gap under pressure", "method": {"name": "r²SCAN, from cells of slightly less and more volume with the shape and atoms relaxed, at 0 K", "program": "dft", "known_error": "In our tests of r²SCAN on nine mostly stiff crystals without moments, the gap's dE/d ln V was on average 1.0 eV from the measured one and its dE/dP 7 meV per GPa, though a soft crystal's error per GPa can be many times that."}, "notes": ["The remaining notes are on the crystal's structure and ground state.", "In our tests on compounds of Rh, Ir, Pd, Pt or Au with oxygen or a halogen, the gap in r²SCAN was typically 30 to 50% narrower than HSE06's, which may itself be too wide."], "caution": "Some of these results are doubtful; see the notes after them.", "structure": {"cell": {"a": 7.404, "c": 6.423}, "sites": [["Rb", "2a", 0, 0, 0], ["Rb", "4h", 0.1724, 0.6724, 0.5], ["Pd", "2d", 0, 0.5, 0], ["F", "2b", 0, 0, 0.5], ["F", "8k", 0.3652, 0.8652, 0.2119]], "relaxed_in": "r²SCAN", "starting_structure": "a calculated one from the Materials Project"}, "values": {"gap_slope_with_pressure_meV_per_GPa": 16.8, "gap_slope_with_log_volume_eV": -0.46, "least_direct_gap_slope_with_log_volume_eV": -0.51, "hydrostatic_bulk_modulus_GPa": 27.5}, "ground_state": {"method": "r²SCAN", "program": "dft", "energy_above_hull_meV_per_atom": 8, "band_gap_eV": 2.8, "magnetic_order": "none"}, "notes_on_the_results": {"notes": ["With 2% less and more volume (steps of 0.02 in ln V), and the shape and atoms relaxed, the pressure changes by +0.58 and −0.52 GPa, which is a bulk modulus of 27.5 GPa. Each 1% of volume changes a by 0.42% and c by 0.16%.", "The r²SCAN gap changes by +9 meV when squeezed and by −9 meV when stretched, so dE/d ln V is −0.46 eV and dE/dP is 16.8 meV per GPa.", "The least direct gap changes by +10 meV when squeezed and by −10 meV when stretched, so its dE/d ln V is −0.51 eV and its dE/dP is 18.6 meV per GPa.", "A slope of under 1 eV in the volume is within the method's error, so even its sign is unsure."]}, "run_times": {"this_property": ["r²SCAN relaxation in a fixed cell, 5 runs (18 atoms, 108 k-points): from 8 s (1 step) to 14 s (4 steps) on 16 vCPUs (AMD EPYC), summing to 56 s.", "r²SCAN single point with band energies, 3 runs (18 atoms, 36 k-points, bands at 23 k-points): 18 to 23 s each on 4 vCPUs (AMD EPYC), summing to 63 s.", "Together these used 19 vCPU-minutes."]}}